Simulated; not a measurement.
{"formula": "Mg3(BO3)(OH)3", "space_group": "P6_3/m", "property": "band gap under pressure", "method": {"name": "r²SCAN, from cells of slightly less and more volume with the shape and atoms relaxed, at 0 K", "program": "dft", "known_error": "In our tests of r²SCAN on nine mostly stiff crystals without moments, the gap's dE/d ln V was on average 1.0 eV from the measured one and its dE/dP 7 meV per GPa, though a soft crystal's error per GPa can be many times that."}, "notes": ["The remaining notes are on the crystal's structure and ground state.", "The gap in r²SCAN is typically 20 to 30% too narrow, by our tests."], "values": {"gap_slope_with_pressure_meV_per_GPa": 48.1, "gap_slope_with_log_volume_eV": -5.44, "least_direct_gap_slope_with_log_volume_eV": -5.58, "hydrostatic_bulk_modulus_GPa": 113}, "structure": {"cell": {"a": 9.013, "c": 3.15}, "sites": [["Mg", "6h", 0.3767, 0.0336, 0.25], ["H", "6h", 0.1712, 0.1667, 0.25], ["B", "2c", "1/3", "2/3", 0.25], ["O", "6h", 0.1572, 0.6013, 0.25], ["O", "6h", 0.292, 0.2064, 0.25]], "relaxed_in": "r²SCAN", "starting_structure": "a calculated one from the Materials Project"}, "ground_state": {"method": "r²SCAN", "program": "dft", "energy_above_hull_meV_per_atom": 11, "band_gap_eV": 4.1, "magnetic_order": "none"}, "notes_on_the_results": {"notes": ["With 2% less and more volume (steps of 0.02 in ln V), and the shape and atoms relaxed, the pressure changes by +2.36 and −2.17 GPa, which is a bulk modulus of 113 GPa. Each 1% of volume changes a by 0.28% and c by 0.44%.", "The r²SCAN gap changes by +110 meV when squeezed and by −107 meV when stretched, so dE/d ln V is −5.44 eV and dE/dP is 48.1 meV per GPa.", "The least direct gap changes by +113 meV when squeezed and by −110 meV when stretched, so its dE/d ln V is −5.58 eV and its dE/dP is 49.3 meV per GPa."]}, "run_times": {"this_property": ["r²SCAN relaxation in a fixed cell, 5 runs (26 atoms, 192 k-points): from 10 s (1 step) to 18 s (5 steps) on 16 vCPUs (AMD EPYC), summing to 69 s.", "r²SCAN single point with band energies, 3 runs (26 atoms, bands at 42 k-points): from 10 s (72 k-points) to 12 s (63 k-points) on 16 vCPUs, summing to 32 s.", "Together these used 27 vCPU-minutes."]}}